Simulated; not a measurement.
{"formula": "La2AuGa3Al4", "space_group": "P-4m2", "property": "Bader charges", "method": {"name": "r²SCAN, with Bader's analysis of the density", "program": "our DFT code", "known_error": "In our tests on over 100 crystals, our DFT code's and VASP's mean charges of an element differed by 0.01 e in the median, and by about 0.3 e at most, in perchlorates, where our DFT code's match a calculation with all the electrons."}, "notes": ["Sites are numbered by element in the order of the structure's list, and are given only where an element's atoms differ by 0.05 e or more.", "A Bader charge is not an oxidation state: in a salt it's usually smaller, and in an alloy it also counts how the atoms share the space.", "Our own script averages the atoms' charges, and gives any maximum of the density on a bond between two like atoms of a non-metal or metalloid to those atoms.", "Electrons between the atoms, as in an electride, count as an atom's unless the density has a maximum there.", "The values leave out spin–orbit coupling."], "structure": {"cell": {"a": 4.372, "c": 10.693}, "sites": [["La", "2g", 0, 0.5, 0.2479], ["Au", "1a", 0, 0, 0], ["Ga", "1b", 0.5, 0.5, 0], ["Ga", "2g", 0, 0.5, 0.6363], ["Al", "1c", 0.5, 0.5, 0.5], ["Al", "1d", 0, 0, 0.5], ["Al", "2g", 0, 0.5, 0.8725]], "relaxed_in": "r²SCAN", "starting_structure": "a calculated one from the Alexandria database"}, "values": {"mean_charges_e": {"La": 1.43, "Au": -2.23, "Ga": -1.73, "Al": 1.14}, "charges_of_unlike_sites_e": {"Ga1": -1.08, "Ga2": -2.06, "Al1": 0.93, "Al2": 0.95, "Al3": 1.35}, "mean_basin_volumes_Å3": {"La": 23.1, "Au": 30.0, "Ga": 26.9, "Al": 11.9}}, "ground_state": {"method": "r²SCAN", "program": "our DFT code", "energy_above_hull_meV_per_atom": 41, "magnetic_order": "none"}, "run_times": {"this_property": ["Our DFT code, r²SCAN single point with Bader charges (10 atoms, 432 k-points): 47 s on 4 vCPUs (AMD EPYC)."]}}